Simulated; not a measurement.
{"material": "amorphous Zr₆₄Lu₁₈La₁₃Hf₅ oxide", "nominal_atomic_percent": {"Hf": 1.76, "La": 4.57, "Lu": 6.33, "O": 64.85, "Zr": 22.5}, "how_its_cells_were_made": "The learned potential PET-MAD-S 1.6 cooled 6 melts of about 99 atoms (starting temperature 3600 to 4500 K) at 82 to 240 K/ps, with its pressure corrected to DFT's, to 45% of their starting temperature, and then to 300 K in a few ps. VASP, in r²SCAN+rVV10 without spin, then relaxed each glass's atoms and volume at 0 K. Springs kept the hot anions from pairing. So fast a quench leaves more disorder than a real glass has, and the composition may really crystallise or unmix.", "cell": "Number 2 of 6. One cell's values scatter about the glass's.", "atoms_in_the_cell": {"Hf": 1, "La": 5, "Lu": 7, "O": 66, "Zr": 23}, "structure": {"method": "A learned potential's quench, last relaxed in r²SCAN+rVV10 by our DFT code.", "cubic_cell_side_angstrom": 11.065, "positions_angstrom": {"Hf": [[3.53, 4.93, 4.43]], "La": [[6.99, 9.06, 1.3], [8.71, 6.08, 1.43], [0.73, 9.9, 5.78], [0.99, 4.25, 1.4], [0.83, 7.76, 0.61]], "Lu": [[3.22, 8.45, 3.61], [8.34, 1.82, 1.02], [6.47, 8.03, 9.13], [3.07, 7.42, 7.81], [2.89, 2.08, 9.92], [6.47, 6.28, 4.5], [10.51, 7.34, 8.14]], "O": [[2.15, 0.26, 7.57], [10.59, 10.78, 7.96], [5.12, 8.53, 11.02], [5.39, 4.35, 3.56], [5.22, 1.76, 7.59], [10.4, 2.68, 0.34], [5.26, 9.35, 3.81], [9.44, 10.05, 4.93], [9.76, 8.44, 1.63], [8.19, 6.26, 5.98], [1.97, 0.65, 4.87], [8.23, 10.94, 2.2], [10.86, 5.87, 2.72], [9.38, 5.5, 8.4], [10.27, 4.66, 5.61], [3.1, 10.46, 2.56], [5.3, 9.7, 8.06], [1.54, 10.21, 0.21], [7.89, 7.93, 3.75], [1.22, 8.66, 7.62], [6.54, 2.69, 1.9], [4.34, 6.68, 4.1], [0.92, 2.83, 3.39], [1.98, 1.97, 0.92], [1.01, 8.22, 3.91], [1.3, 6.15, 8.07], [7.15, 10.02, 10.0], [7.11, 10.06, 5.82], [3.01, 4.52, 2.57], [7.55, 7.34, 10.88], [1.12, 2.73, 6.37], [7.88, 0.42, 7.89], [0.79, 3.52, 8.97], [9.12, 2.61, 3.08], [8.4, 2.81, 5.61], [3.28, 8.63, 5.9], [9.49, 0.22, 10.85], [4.5, 0.24, 5.37], [3.22, 3.14, 8.07], [3.72, 5.42, 6.84], [4.01, 0.27, 10.01], [0.18, 0.15, 2.44], [6.85, 1.84, 10.28], [5.47, 5.27, 0.7], [2.31, 5.84, 0.11], [6.82, 1.22, 4.34], [4.47, 3.13, 10.86], [6.2, 7.7, 6.22], [6.45, 4.35, 5.79], [10.59, 5.67, 10.98], [1.7, 5.45, 5.18], [10.28, 1.18, 5.85], [8.25, 4.09, 11.05], [3.13, 8.02, 1.47], [4.0, 1.87, 2.93], [10.72, 8.84, 9.75], [6.66, 4.3, 8.44], [8.5, 8.49, 8.01], [3.83, 3.21, 5.51], [7.89, 5.09, 3.36], [10.33, 7.73, 5.99], [5.4, 10.79, 1.39], [0.95, 1.01, 9.61], [9.45, 2.86, 8.17], [2.72, 8.53, 9.79], [4.72, 6.65, 9.15]], "Zr": [[8.41, 4.53, 6.84], [8.21, 0.66, 5.87], [10.01, 4.14, 9.77], [8.26, 8.34, 5.76], [5.27, 0.26, 3.36], [5.16, 9.42, 6.04], [3.7, 9.91, 0.52], [2.08, 1.15, 2.96], [0.24, 0.81, 0.42], [4.09, 6.67, 0.0], [10.46, 2.86, 4.68], [5.07, 3.85, 7.19], [0.02, 1.76, 7.81], [0.08, 6.45, 4.58], [1.42, 9.99, 9.11], [3.21, 1.43, 6.33], [7.23, 3.27, 3.86], [4.64, 3.53, 1.83], [1.84, 4.46, 7.26], [6.4, 3.82, 10.37], [9.72, 9.93, 2.91], [9.03, 10.16, 9.16], [5.97, 0.42, 9.0]]}}, "density": {"method": "The volume that VASP's r²SCAN+rVV10 gave after the learned potential's quench.", "known_error": "It was 4% from the measured density (root mean square) in 45 oxide glasses and dense films.", "g_per_cm3": 6.44}, "thermal_conductivity": {"method": "Calculated by the harmonic theory of Allen and Feldman, in r²SCAN+rVV10 without spin, by our plane-wave PAW DFT code. That relaxed the cell's atoms again at its volume, to 0.003 eV/Å, and found its force constants by perturbation theory, at 500 eV and Γ. They were interpolated to 4×4×4 wavevectors, with the long-ranged forces of the Born charges. A mode's diffusivity sums its couplings to the others by the heat flux, and we gave that sum's delta function a Gaussian's standard deviation of 1 meV, which is four spacings of the lower half of the modes. The modes have Bose–Einstein statistics, and the structure is frozen at every temperature. Anharmonicity, the long free paths of sound waves, any electrons' heat and a film's interfaces are left out.", "known_error": "It usually reads low, and it failed its check on films. For about 55 bulk oxide glasses at room temperature, it gave a median 0.8 of the measured value, and 0.65 to 1.1 for eight in ten. About a quarter of those were measured as diffusivities, which we multiplied by our own heat capacities. For 19 oxide and nitride films the median was 0.8 too, but that range was 0.5 to 1.6, and it predicted the changes between one laboratory's films no better than assuming none. In–Zn and In–Ga–Zn oxides read 0.45 to 0.75, and no oxide of Hf or Zr could be checked. Other temperatures are nearly unchecked, and the cold values can be much lower still, as Si₃N₄'s was at 100 K.", "at_300_k_w_per_m_k": 0.874, "along_x_y_and_z_at_300_k_w_per_m_k": [0.921, 0.841, 0.86], "by_temperature_w_per_m_k": {"100 K": 0.433, "150 K": 0.606, "200 K": 0.729, "250 K": 0.815, "300 K": 0.874, "400 K": 0.946, "500 K": 0.985, "600 K": 1.01}}, "dielectric_response": {"method": "Perturbation theory in r²SCAN+rVV10 by our DFT code, on a shifted 2×2×2 mesh, with the ions' part from the harmonic modes at Γ. One soft mode can dominate that part in a cell.", "known_error": "These weren't themselves checked against measurements. In 356 oxide cells both constants were a median 2% above those of a method in VASP, whose static constant erred by about 25% against measured oxides. That one was 1.6 to 1.8 times too high for five of nine films with much La or Zr, and only 0.4 to 0.6 of the four highest measured constants, those of Nb₂O₅, SrTa₂O₆, LaLuO₃ and a bismuth borate.", "electronic_dielectric_constant": 4.49, "static_dielectric_constant": 22.4, "mean_born_charges_e": {"Hf": 5.04, "La": 4.31, "Lu": 3.84, "O": -2.58, "Zr": 5.08}}, "notes_on_the_results": {"remarks": ["1 of the 6 melts showed Bragg peaks at first, and ended amorphous only when cooled again, faster."]}, "run_times": ["r²SCAN+rVV10 relaxation, perturbation theory with a field and Allen–Feldman sums in our DFT code (102 atoms): 655 s on 16 vCPUs (AMD EPYC)."]}